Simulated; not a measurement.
{"formula": "CaBi6V4O20", "space_group": "P-1", "property": "point defect", "of": {"defect": "Ca vacancy"}, "method": {"name": "r²SCAN supercell at one k-point, searched from several starting structures in PBEsol, corrected for its size, and set against HSE06's band edges", "program": "VASP 6.6.1, with our DFT code for the band edges and the permittivity, and pydefect 0.10.1 for the correction"}, "notes": ["Charges from +4 to −2 were calculated, in a supercell of 93 atoms whose images lie 10.5 Å apart. There, at one mean-value k-point, away from Γ, VASP relaxed 47 defect structures with PBEsol, and then, with r²SCAN, the best at each charge that the defect held. A relaxation stops, often at its first step in the second functional, once it is predicted to gain under 4 meV more in the first or 8 meV in the second, and that gain is counted. One that runs out of steps may have up to 50 meV left. The size correction (after Kumagai and Oba) uses a static permittivity of 23 to 79 by axis.", "Only the nearest neighbours are listed, so longer bonds may be left out. In such a compound of Bi and V, HSE06's gap may be too wide as well as too narrow, and the levels' depths err with it. The edges' error also passes into the formation energies of charged states, and of those with a shallow or localised carrier.", "The remaining notes are on the crystal's structure and ground state.", "With spin–orbit coupling a gap in r²SCAN is usually too narrow, so it needn't be nearer the real one than the gap without."], "caution": "Some of these results are doubtful; see the notes after them.", "values": {"host_band_gap_eV": 3.98, "stable_charges": null, "transition_levels": [{"charges": "-1/-2", "above_valence_band_eV": null, "below_conduction_band_eV": null}], "formation_energy_with_fermi_level_at_valence_band_top_eV": {"+4": 1.52, "+2": 2.21, "-1": null, "-2": 4.78}, "formation_energy_with_fermi_level_in_mid_gap_eV": 0.79, "growth_for_these_energies": {"favours_the_defect": "most", "chemical_potentials_from_elements_at_0_K_eV": {"Ca": -6.77}, "in_equilibrium_with": ["O₂ gas at 1000 K and 1 bar", "solid BiVO₄ from the Materials Project", "solid Bi₄V₂O₁₁ from the Materials Project"]}, "opposite_growth": {"chemical_potentials_from_elements_at_0_K_eV": {"Ca": -5.16}, "in_equilibrium_with": ["elemental Bi", "solid CaBiVO₅ from the Materials Project"], "adds_to_formation_energy_eV": 1.61}}, "structure": {"cell": {"a": 7.069, "b": 7.882, "c": 9.441, "alpha": 106.35, "beta": 94.35, "gamma": 112.91}, "sites": [["Ca", "1a", 0, 0, 0], ["Bi", "2i", 0.1975, 0.7113, 0.6714], ["Bi", "2i", 0.3491, 0.1334, 0.5214], ["Bi", "2i", 0.4205, 0.7896, 0.0699], ["V", "2i", 0.0553, 0.2704, 0.7635], ["V", "2i", 0.3363, 0.3845, 0.2543], ["O", "2i", 0.0611, 0.8052, 0.4214], ["O", "2i", 0.0961, 0.2243, 0.2652], ["O", "2i", 0.1181, 0.8355, 0.1341], ["O", "2i", 0.1653, 0.5232, 0.8351], ["O", "2i", 0.2462, 0.1882, 0.7595], ["O", "2i", 0.3366, 0.9094, 0.8939], ["O", "2i", 0.3449, 0.2925, 0.0697], ["O", "2i", 0.3565, 0.6188, 0.3082], ["O", "2i", 0.4488, 0.9651, 0.6286], ["O", "2i", 0.4675, 0.6226, 0.6332]], "relaxed_in": "r²SCAN", "starting_structure": "a calculated one from the Materials Cloud three-dimensional crystals database, as copied in the data set Massive Atomic Diversity"}, "ground_state": {"method": "r²SCAN", "program": "our DFT code", "energy_above_hull_meV_per_atom": 0, "magnetic_order": "none"}, "notes_on_the_results": {"notes": ["Aligned by the mean electrostatic potential, HSE06's valence-band top lies 0.47 eV below r²SCAN's, and its conduction-band bottom 0.43 eV above r²SCAN's, whose gap is 3.08 eV with the supercell's settings. These values leave out spin–orbit coupling, which narrows the ground state's gap by 0.16 eV. Unless it is said below, a deep level stays put while those edges move, so its depth changes by that edge's shift.", "The level (−1/−2) isn't settled: at a charge of −1, the search for a trapped hole found only one that has at most a quarter of its orbital on any one atom, and whose depth this method can't give. Such a carrier can still be a small polaron that one atom shares with its neighbours. By r²SCAN or r²SCAN+rVV10, with the self-interaction taken out, most that we examined had over two thirds of their orbital on seven atoms. Whatever that state's energy, the charges 0 and −2 cross 0.62 eV above the valence-band top and 3.36 eV below the conduction-band bottom.", "At a charge of −2, its 6 nearest O (at first 2.36 to 2.49 Å away) move about 0.15 Å outwards. At a charge of +2, one O atom nearby moves 2.2 Å towards the site, and then has 1 V at 1.68 Å, while one other O atom moves 2.1 Å, and two O have formed a bond of 1.50 Å. At a charge of +4, one O atom nearby moves 2.1 Å towards the site, and then has 2 O at 1.45 Å, while one other O atom moves 1.9 Å, and 5 atoms have between them formed 3 O–O bonds of 1.45 Å.", "At a charge of 0 it or the atoms near it can rearrange, but the best such structure that was found misses being stable by 0.04 eV where it comes nearest: one O atom nearby moves 1.4 Å, and then has 1 O at 1.49 Å, while 2 other O atoms move 0.7 to 1.1 Å.", "The following capture's numbers are only for information, and aren't settled, since the energy of one of its two charges isn't. At a charge of +2 the defect can capture an electron from the conduction-band bottom, which frees 3.17 eV. The atoms then rearrange, by 23.2 amu^½ Å in mass-weighted distance, and give 0.68 eV to phonons, so the emission peaks at 2.49 eV. Of that relaxation, 0.23 eV is the correction for the cell's size, mostly for the ions' polarisation beyond it. The motion and its forces are only those within the cell. An atom moves by 1.5 Å or more, so that distance is too long if a like site lies nearer. By the forces that set off that motion, the phonons' mean energy is 81 meV, and so the Huang–Rhys factor is 8.4. That makes the band 0.55 eV wide at half its height in the cold, and 0.58 eV at 300 K. The two states' parabolas cross 2.3 eV up, which is the classical barrier to capture without light. Any error in HSE06's gap passes into these energies. This capture is at the level (+2/+1), 0.82 eV above the valence-band top and 3.17 eV below the conduction-band bottom. That isn't among the levels above, since the state at a charge of +1 misses being stable by 0.17 eV where it comes nearest. In that state, with one unpaired electron and 68% of the atoms' spin on one O, one O atom nearby moves 1.9 Å towards the site, and then has 1 O at 1.33 Å.", "At a charge of +2 at least one starting structure didn't settle, or rearranged the whole cell, and is left out. At a charge of 0 or above, the vacancy's holes can bond the anions around it in many ways. So further starting structures brought those anions together, or moved one towards the empty site. The most promising new structures, if any, were also relaxed in r²SCAN, and count where it finds them clearly lower. A still lower one isn't ruled out.", "These further numbers aren't settled. A state at a charge of −1 isn't counted, since a carrier might trap itself more deeply. If it is counted, then by r²SCAN's own states, at +4, +3, +2, +1, 0, −1 and −2, the metastable (−1/−2) lies 0.16 eV above the valence-band top, and (+2/−2) lies 0.64 eV above the valence-band top. A carrier in a wide orbital is counted from its band edge there, and moves with it from r²SCAN to HSE06. The energy of a hole in a wide orbital depends on the cell. At its one k-point, the perfect crystal's highest filled level lies 0.05 eV below the valence-band top. At a charge of −1 the search for a trapped hole found one that is bound by 0.53 eV, but only 18% of it lies on its leading atom. The distortion that traps the hole costs 0.57 eV, so that its light would peak at 2.88 eV.", "With the Fermi level at the valence-band top, Bi on Ca's site and a distant vacancy of Bi together cost 1.5 eV less, so there this vacancy may turn into such a pair. Whether a charge more positive than −1 is stable isn't known, since that turns on an energy that this method can't give.", "These numbers aren't settled, and are only for information. The charges that came out stable are +4, +2 and −2. With the Fermi level at the valence-band top, the formation energy came out at 2.07 eV at a charge of +3, 3.02 eV at +1, 3.53 eV at 0 and 4.69 eV or less at −1. A bound isn't a run's energy, but that of the next charge with a weakly bound carrier added. Counted from the valence-band top, the runs put the level (+4/+2) at 0.34 eV and the level (+2/−2) at 0.64 eV.", "O₂ is taken as no richer than at 1000 K and 1 bar, and all else is at 0 K. With the Fermi level less than 1.59 eV below the conduction-band bottom its energy is below zero, so it would form until it had pushed the Fermi level back.", "The remaining notes are on the crystal's structure and ground state.", "The ground state's band edges weren't searched for again with spin–orbit coupling, so its gap with that may be too wide.", "Without spin–orbit coupling, a wide gap in r²SCAN of an oxide of Bi is typically within about 10% of the measured edge of absorption."], "on_the_method": {"known_error": "This sort of defect wasn't checked systematically, but donors' levels deeper than 0.1 eV were 0.4 eV from measured ones on average, and anion vacancies' 0.6 eV; formation energies were 0.5 eV off for Schottky and Frenkel pairs, nearly all in halides, and a like calculation of neutral oxygen vacancies was 0.8 eV off."}}, "run_times": {"this_property": ["Our DFT code, r²SCAN single point (31 atoms, 24 k-points): 11 s on 16 vCPUs (AMD EPYC).", "Our DFT code, HSE06 single point with band energies (31 atoms, 18 k-points, bands at 4 k-points): 3.7 min on 16 vCPUs (AMD EPYC).", "Our DFT code, r²SCAN single point with band energies (31 atoms, 48 k-points, bands at 4 k-points): 14 s on 16 vCPUs (AMD EPYC).", "Our DFT code, r²SCAN DFPT Γ-point phonons, permittivity and Born charges with their ground state (31 atoms, 24 k-points, further k-points of its own for the field's response): 2.0 min on 16 vCPUs (AMD EPYC).", "Our DFT code, r²SCAN DFPT Γ-point phonons with their ground state (31 atoms, 100 k-points): 6.3 min on 16 vCPUs (AMD EPYC).", "pydefect, finite-size charge corrections, 55 runs: 2 to 10 s each on 4 vCPUs, summing to 3.0 min.", "Its runs, timed or not, include those on the perfect crystal, and any on an element, but not those behind its hull of competing phases."]}}